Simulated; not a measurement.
{"formula": "Cs3Sb2I9", "space_group": "P-3m1", "property": "relaxed structure and ground state", "method": {"name": "PBE", "program": "VASP 6.6.1", "in_general": "The crystal is relaxed with density functional theory in VASP, a plane-wave PAW code, using PBE, a GGA functional, with spin. DFT starts from a learned potential's guess (PET-MAD or PET-OMat) where that lies near the starting structure, and from the starting structure too where the guess goes far. A few collinear magnetic orders are tried wherever a moment survives, and the relaxation keeps the starting symmetry unless such an order lowers it. All this is at 0 K, for perfectly ordered crystals, without zero-point energy, spin–orbit coupling, a Hubbard U or long-range dispersion forces. VASP gives the energies, forces and stresses, and our own optimiser moves the atoms and the cell, with the stress corrected for the finite cutoff.", "caveats": ["Spin–orbit coupling, which is left out, may narrow this gap. In our tests on 207 iodides, pooled over methods from PBE and r²SCAN to hybrids and G₀W₀, it took 0.2 eV off the gap in the median, and up to 0.5."]}, "structure": {"cell": {"a": 8.663, "c": 10.648}, "sites": [["Cs", "1a", 0, 0, 0], ["Cs", "2d", "1/3", "2/3", 0.325], ["Sb", "2d", "1/3", "2/3", 0.8148], ["I", "3e", 0.5, 0, 0], ["I", "6i", 0.1701, 0.8299, 0.6663]], "relaxed_in": "PBE", "starting_structure": "a measured one from the Crystallography Open Database", "before_relaxation": {"space_group": "P-3m1", "cell": {"a": 8.435, "c": 10.39}, "sites": [["Cs", "1a", 0, 0, 0], ["Cs", "2d", "1/3", "2/3", 0.3257], ["Sb", "2d", "1/3", "2/3", 0.8096], ["I", "3e", 0.5, 0, 0], ["I", "6i", 0.1677, 0.8323, 0.6608]]}}, "values": {"volume_Å3_per_atom": 49.43, "density_g_per_cm3": 4.28, "formation_energy_eV_per_atom": -0.913, "band_gap_eV": 1.56, "least_direct_gap_eV": 1.57, "magnetic_order": "none"}, "measured": ["Measured at an unlisted temperature: a = 8.435 Å and c = 10.390 Å (Zhurnal Strukturnoi Khimii 40, 705, 1999; COD 1520793). The relaxed volume is 8.1% larger. In the measured cell, the relaxed fractional coordinates put every atom within 0.07 Å of its measured place."], "notes_on_the_results": {"notes": ["Relaxed Cs₃Sb₂I₉: space group P-3m1, 14 atoms in the primitive cell, 49.43 Å³ per atom, 4.28 g/cm³", "Neighbours: Cs1 has 12 I (6 at 4.33 and 6 at 4.37 Å) [CsI₁₂ cuboctahedron]. Cs2 has 12 I (3 at 4.27, 6 at 4.33 and 3 at 4.38 Å) [CsI₁₂ cuboctahedron]. Sb has 6 I (3 at 2.91 and 3 at 3.18 Å) [SbI₆ octahedron, angles 86 to 93°]. I1 has 2 Sb at 3.18 Å (180° apart) and 4 Cs (2 at 4.27 and 2 at 4.33 Å). I2 has 1 Sb at 2.91 Å and 4 Cs (2 at 4.33, 1 at 4.37 and 1 at 4.38 Å).", "Formation energy: −0.913 eV per atom, from bcc Cs (space group Im-3m), rhombohedral Sb (space group R-3m) and solid I₂ (space group Cmce).", "Magnetism: no moments survive from a start with parallel spins.", "Band gap (PBE): 1.56 eV, indirect, from a point near k = (0.13, 0, 0) to Γ. At their nearest, the two edges' k-points lie 0.11 Å⁻¹ apart. The least direct gap is 1.57 eV, at Γ. Spin–orbit coupling, which is left out, may narrow this gap. In our tests on 207 iodides, pooled over methods from PBE and r²SCAN to hybrids and G₀W₀, it took 0.2 eV off the gap in the median, and up to 0.5. Here k is in the reciprocal axes of the conventional cell."]}, "run_times": {"this_calculation": ["VASP, PBE single point (14 atoms, 9 k-points, spin-polarised, light settings): 83 s on 16 vCPUs (Intel Xeon).", "The learned potential PET-OMat, finite-difference Hessian to precondition DFT's relaxation, 2 runs (14 atoms): 8 to 9 s each on 4 vCPUs (AMD EPYC).", "VASP, PBE relaxation, 2 runs (14 atoms): 2.6 min (9 k-points, 4 steps) and 3.4 min (36 k-points, 3 steps) on 16 vCPUs (AMD EPYC).", "VASP, PBE single point with band energies (14 atoms, 18 k-points, bands at 58 k-points): 5.0 min on 16 vCPUs (AMD EPYC).", "Together these used 3.3 vCPU-hours."]}}